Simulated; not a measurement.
{"formula": "AmIBr", "space_group": "Pnma", "property": "electric field gradients and quadrupole couplings", "method": {"name": "r²SCAN+rVV10", "program": "dft", "known_error": "In our tests on 74 crystals, none a known magnet or with a U, 83 quadrupole couplings lay typically 10% from the measured ones, but small ones can be far off, and in four salts with nearly degenerate d orbitals Fe's Mössbauer splittings were mostly 1.6 to 3 times too large."}, "notes": ["The gradients are for atoms at rest. Vzz is the tensor's principal value of largest size. A coupling is the size of eQVzz/h, for the isotope's tabulated quadrupole moment Q (Stone, IAEA, INDC(NDS)-0833, 2021).", "Spin–orbit coupling is left out, which can move the gradients at and beside Am and I. In our tests it moved some heavy elements' by next to nothing, and Bi's in Bi₂Se₃ by over half.", "The gradients are those of the magnetic state, whose order, uneven filling of the orbitals or slight distortion can give a site a gradient or an asymmetry that the structure's symmetry forbids. Where it makes a site's atoms differ, the largest is given. An NQR line leaves out the hyperfine field of that order, which would split it.", "The remaining notes are on the crystal's structure and ground state.", "Nearly all the compounds of Am from which the hull is built are copies of like elements' compounds, so a missing competing phase is likelier than usual.", "In our tests against measurement, r²SCAN bound trivalent americium too weakly, by about 0.8 eV for each Am atom, and tetravalent by 0.4. So it can make americium divalent where it really isn't.", "r²SCAN puts the filled 5f levels of americium too high and the empty ones too low, so the real gap may be much wider than r²SCAN's, as it was by 1.5 to 2 eV in our tests of three dioxides.", "The ground state's two gaps alone don't show whether spin–orbit coupling has inverted the bands.", "With spin–orbit coupling a gap in r²SCAN+rVV10 is usually too narrow, unless the bands are inverted, so it needn't be nearer the real one than the gap without.", "r²SCAN+rVV10 can choose the wrong magnetic order, or give one to a crystal that really has none."], "caution": "Some of these results are doubtful; see the notes after them.", "structure": {"cell": {"a": 8.286, "b": 4.713, "c": 9.659}, "sites": [["Am", "4c", 0.2283, 0.25, 0.1304], ["I", "4c", 0.4723, 0.25, 0.8332], ["Br", "4c", 0.3562, 0.25, 0.436]], "relaxed_in": "r²SCAN+rVV10", "starting_structure": "a guess, made by putting other elements into another crystal's structure, with its cell estimated from like compounds, by learned potentials and a fit to DFT's volumes"}, "values": {"sites": {"Am": {"Vzz_1e21_V_per_m2": null}, "I": {"Vzz_1e21_V_per_m2": -8.61, "asymmetry": 0.02, "isotope": "127I", "quadrupole_coupling_size_MHz": 143, "highest_NQR_line_MHz": 43.0}, "Br": {"Vzz_1e21_V_per_m2": 5.71, "asymmetry": 0.22, "Vzz_axis": "at 50° to its shortest bond (to Am)", "isotope": "79Br", "quadrupole_coupling_size_MHz": 42.6, "highest_NQR_line_MHz": 21.5}}}, "ground_state": {"method": "r²SCAN+rVV10", "program": "dft", "energy_above_hull_meV_per_atom": 0, "magnetic_order": "ferromagnetic"}, "notes_on_the_results": {"notes": ["In 10²¹ V/m², Vzz comes out as −9.63 (asymmetry 0.98) at Am. That isn't given as a value, since the f shell may be partly filled, and this calculation can't be relied on for which of its orbitals are filled.", "By Löwdin's projections, Br's p orbital along the axis of Vzz holds 1.74 electrons, and the two across it 1.79 each on average. These counts move charge from anions to cations, so they compare only between sites with like neighbours, and to about 0.03 electron. In our tests an imbalance of under 0.2 electron followed the gradient poorly.", "Where the asymmetry is near 1, Vzz's sign and axis say little."]}, "run_times": {"this_property": ["r²SCAN+rVV10 single point with electric field gradients (12 atoms, 112 k-points, spin-polarised): 68 s on 16 vCPUs (Intel Xeon).", "r²SCAN+rVV10 single point (12 atoms, 112 k-points, spin-polarised): 48 s on 16 vCPUs (Intel Xeon).", "Together these used 31 vCPU-minutes."]}}